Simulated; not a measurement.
{"formula": "HgCdTe2", "space_group": "P-4m2", "property": "barrier to an ion's migration", "of": {"ion": "Te", "charge": -2, "mechanism": "vacancy", "path": "the easiest that leads in all three directions"}, "method": {"name": "r²SCAN+rVV10 in a supercell, on paths from nudged elastic bands in the learned potential PET-MAD", "program": "The DFT code, with UPET 0.3.1 and ASE 3.30 for the paths", "known_error": "For doubly charged ions in crystals without moments we have compared only four barriers with measurements, which plain r²SCAN missed by 0.1 to 0.3 eV, three of them too low."}, "notes": ["The barrier is the least energy, above the lowest form of one isolated vacancy, at which the hops that were found join into one network in three directions. The energy to make the vacancy, its binding to other defects, and zero-point motion are left out.", "The potential's own values and the size corrections come from structures that the learned potential PET-MAD relaxed and DFT didn't. The potential was trained on r²SCAN, and has no notion of charge.", "Each energy has its own size correction, for the strain between the defect and its periodic copies, which the potential finds in a cell of 320 atoms. By a sum over point charges, the charge's interaction with its copies makes the barrier too high by about 0.5 eV divided by the static permittivity, which wasn't calculated.", "Fixed settings of the search for hops, unless a run says otherwise: BFGS relaxes the defect's forms to 0.015 eV/Å or for 150 steps, whichever comes first. A band starts with 5 to 9 images between its ends, and has springs of 1 eV/Å² and the improved tangent. FIRE moves it to 0.3 eV/Å or for 25 steps, and then, with its top image climbing and looser limits for the others, to 0.04 eV/Å or for 80 steps. A band that passes a resting place is split there. A top image that hasn't settled is then moved on its own, by BFGS. A hop is given up if its ends relax to other places, if over 0.12 eV/Å is left on its top image, or if an atom jumps over 2.2 Å between images. In a larger cell BFGS relaxes each form and saddle to 0.01 eV/Å or for 110 steps, with a saddle kept from moving along its band. Any band still running 120 minutes into the search is stopped, and so is any relaxation at 180 minutes.", "Fixed settings of DFT's correction of a hop: it takes up to 10 quasi-Newton steps, which start from the potential's force constants and move no atom over 0.2 Å. They end once the next is predicted to change the energy by under 0.02 eV, or 0.06 after the last that is allowed, and that change is added. A saddle whose first forces reach 0.15 eV/Å (rms) is also tested by a step off it, if any step is left.", "The values leave out spin–orbit coupling.", "The remaining notes are on the crystal's structure and ground state.", "The ground state's two gaps alone don't show whether spin–orbit coupling has inverted the bands.", "With spin–orbit coupling a gap in r²SCAN+rVV10 is usually too narrow, unless the bands are inverted, so it needn't be nearer the real one than the gap without."], "caution": "Some of these results are doubtful; see the notes after them.", "structure": {"cell": {"a": 4.615, "c": 6.511}, "sites": [["Hg", "1a", 0, 0, 0], ["Cd", "1c", 0.5, 0.5, 0.5], ["Te", "2g", 0, 0.5, 0.2511]], "relaxed_in": "r²SCAN+rVV10", "starting_structure": "an ordered model of a disordered alloy, made by putting other elements into a structure from the Materials Project or the Crystallography Open Database and relaxing it with the learned potential PET-OMat"}, "values": {"barrier_in_all_three_directions_eV": 1.12, "hops_calculated_in_DFT": [{"between": "two Te sites", "length_Å": 4.6, "direction": "along ⟨111⟩", "saddle_above_the_lowest_form_eV": 0.9}, {"between": "two Te sites", "length_Å": 4.62, "direction": "along ⟨111⟩", "saddle_above_the_lowest_form_eV": 1.12}], "neighbours_of_the_moving_ion": {"at_the_limiting_saddle": "1 Hg at 2.70 Å and 2 Cd at 3.01 to 3.07 Å", "nearest_other_atom_there": "Hg at 3.42 Å", "nearest_Hg_there_had_they_not_moved": "2.33 Å", "nearest_Hg_when_it_is_on_its_lattice_site": "2 at 2.83 Å"}, "size_correction_in_the_barrier_eV": -0.01, "by_the_learned_potential_alone": {"barrier_in_all_three_directions_eV": 1.2, "energies_along_the_limiting_hop_without_size_correction_eV": [0.0, 0.21, 0.83, 0.94, 1.08, 1.21, 1.08, 0.94, 0.81, 0.21, 0.0], "limiting_hop_bows_by_Å": 0.6}}, "ground_state": {"method": "r²SCAN+rVV10", "program": "dft", "energy_above_hull_meV_per_atom": 5, "magnetic_order": "none"}, "notes_on_the_results": {"notes": ["The supercell has 64 atoms and repeats every 13.1 Å, with the crystal's lattice held. The vacancy is made by removing Te²⁻, against a uniform background charge, so no polaron goes with it.", "For the vacancy, DFT's energy is that of a structure which the potential relaxed and DFT didn't, since DFT's forces on it were already small.", "On the potential's vacancy and saddle, r²SCAN+rVV10 found forces of 0.04 eV/Å (rms). Relaxing the saddle in r²SCAN+rVV10 moved atoms by up to 0.14 Å. That took 1 step for the saddle.", "The easiest path, which crosses the crystal along a, or along a like direction in a separate row, takes 0.89 eV, by a calculation that rests partly on structures which only the potential relaxed.", "To the potential this lattice is squeezed, with a mean pressure of 0.8 GPa, which can shift its own values.", "In the supercell the potential has 0.97 eV for the saddle that limits its own easiest path, and on the same structures, with no atom moved, a second potential, PET-OMat, has 0.64 eV.", "The search follows a limited number of forms and hops, and can miss a lower path. Of 6 candidate hops, 4 were followed to a saddle.", "The remaining notes are on the crystal's structure and ground state.", "In r²SCAN+rVV10, a gap as narrow as this crystal's is often half the real one, or less."]}, "run_times": {"this_property": ["The learned potential PET-MAD, relaxations and nudged elastic bands for a vacancy's hops (63 atoms, at least 4 paths, minima and saddles relaxed again with 319 atoms): 3.3 min on 16 vCPUs (AMD EPYC).", "The learned potential PET-MAD, finite-difference Hessian to precondition DFT's steps, 3 runs (63 atoms): 34 to 41 s each on 4 vCPUs (AMD EPYC), summing to 1.9 min.", "r²SCAN+rVV10 single point, 5 runs (63 atoms, 4 k-points, charged cell): 27 to 42 s each on 16 vCPUs (AMD EPYC), summing to 2.8 min.", "Together these used 1.7 vCPU-hours."]}}